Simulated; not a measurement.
{"formula": "Ca2B2O5", "space_group": "P2_1/c", "property": "surface energy and band edges", "of": {"face": "(1 0 -4)", "termination": "O, with 2 O at 0.22 Å beneath it as cut"}, "method": {"name": "r²SCAN on a slab, with HSE06 for the band edges that are marked so", "program": "dft", "known_error": "In our tests on ten faces, ionisation energies were on average 0.4 eV off in HSE06 and 0.8 in r²SCAN, and up to 1.1 and 1.7 too low (MgO), and seven faces' affinities 0.3 and 0.4 eV off on average, and up to 0.9 and 1.2; the surface energy is untested."}, "notes": ["The band edges are the crystal's own, and leave out the face's states in the gap.", "The cut breaks 10.8 Ca–O (2.32 to 2.42 Å) bonds per nm², for the two new faces together.", "The slab is bare and stoichiometric. A learned potential (PET-OMat) chose its cut and starting positions, from which r²SCAN relaxed it, with its middle held. A reconstruction may have been missed.", "The remaining notes are on the crystal's structure and ground state.", "The gap in r²SCAN is typically 20 to 30% too narrow, by our tests."], "caution": "Some of these results are doubtful; see the notes after them.", "structure": {"cell": {"a": 3.543, "b": 6.344, "c": 19.254, "beta": 92.43}, "sites": [["Ca", "4e", 0.2136, 0.0535, 0.2893], ["Ca", "4e", 0.2517, 0.1905, 0.562], ["B", "4e", 0.3231, 0.7496, 0.0824], ["B", "4e", 0.3368, 0.5362, 0.3436], ["O", "4e", 0.2123, 0.7369, 0.3521], ["O", "4e", 0.259, 0.6919, 0.0152], ["O", "4e", 0.2659, 0.6117, 0.1349], ["O", "4e", 0.2982, 0.0733, 0.7831], ["O", "4e", 0.4684, 0.5464, 0.5962]], "relaxed_in": "r²SCAN", "starting_structure": "a measured one from the Crystallography Open Database", "slab": {"atoms": 216, "thickness_A": 17.5, "surface_cell": {"a": 6.34, "b": 23.42, "gamma": 90.0}}}, "values": {"surface_energy_J_per_m2": 0.53, "ionisation_energy_eV": 6.18, "electron_affinity_eV": 0.81, "ionisation_energy_hse06_eV": 7.02, "electron_affinity_hse06_eV": 0.5, "gap_at_face_eV": 4.83, "filled_surface_states_above_valence_top_eV": 0.32, "empty_surface_states_below_conduction_bottom_eV": 0.22, "tensile_surface_stress_averaged_over_directions_N_per_m": 0.4, "outer_atoms_move_out_from_slab_middle_A": {"O": -0.08}}, "ground_state": {"method": "r²SCAN", "program": "dft", "energy_above_hull_meV_per_atom": 0, "magnetic_order": "none"}, "notes_on_the_results": {"notes": ["The lowest of the face's empty states lies only 1.03 eV under the vacuum level, and so may reach well outside the face."]}, "run_times": {"this_property": ["The learned potential PET-OMat, first guess at the structure, which DFT may not use (36 atoms): 13 s on 4 vCPUs (AMD EPYC).", "The learned potential PET-OMat, screening and relaxations of candidate slabs, 5 runs: from 17 s (at most 128 atoms) to 16 min (at most 128 atoms, 8 faces) on 16 vCPUs (AMD EPYC), summing to 40 min.", "r²SCAN relaxation in a fixed cell, 8 runs (cell with vacuum): from 16 s (36 atoms, 15 k-points, 6 steps) to 2.0 min (216 atoms, 3 k-points, 6 steps) on 16 vCPUs (AMD EPYC), summing to 8.9 min.", "r²SCAN single point, 13 runs: from 11 s (36 atoms, 48 k-points) to 2.2 min (216 atoms, 4 k-points, cell with vacuum) on 16 vCPUs (AMD EPYC), summing to 11 min.", "r²SCAN single point, 2 runs (36 atoms): 17 s (8 k-points, cell with vacuum) and 23 s (32 k-points) on 4 vCPUs (AMD EPYC).", "r²SCAN single point with band energies, 4 runs (cell with vacuum): from 74 s (72 atoms, 24 k-points, bands at 38 k-points) to 7.1 min (216 atoms, 4 k-points, bands at 10 k-points) on 16 vCPUs (AMD EPYC), summing to 17 min.", "r²SCAN single point with band energies, 2 runs (36 atoms, 18 k-points, bands at 1 k-point): 16 to 17 s each on 4 vCPUs (AMD EPYC).", "HSE06 single point with band energies (36 atoms, 18 k-points, bands at 1 k-point): 19 s on 16 vCPUs (AMD EPYC).", "HSE06 single point, 4 runs (cell with vacuum): from 42 s (36 atoms, 8 k-points) to 2.9 min (144 atoms, 2 k-points) on 16 vCPUs (AMD EPYC), summing to 8.6 min.", "Together these used 23 vCPU-hours.", "These runs were for 4 cuts of its faces together."]}}